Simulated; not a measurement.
{"formula": "Ca3IrAg", "space_group": "Fmmm", "property": "optical response and colour of a metal", "method": {"name": "r²SCAN", "program": "dft", "known_error": "In our tests on 21 metals, its reflectance near 633 nm missed the measured one by 4 percentage points in the median, but by 19 to 28 in copper, TiN and AuAl₂, and in an earlier test by 38 in VN."}, "notes": ["The spectrum is that of independent particles, without local fields or spin–orbit coupling. The free electrons' damping isn't calculated, but taken as 0.1 eV. The transitions between bands are smeared by 0.1 eV, and their lifetimes, which would smooth peaks and dips, are left out.", "A reflectance is a flat surface's at normal incidence, and the colour is that of its mirror reflection in daylight. They and ε are means over polarisations. The film is free-standing and has that mean ε, and the sunlight is AM1.5G. The sphere is far smaller than the wavelength, and a value for a range is a mean over photon energy.", "r²SCAN puts the filled d bands of Ag too high, so any transitions from them begin too low, in a true metal by some tenths of an eV.", "The lowest plasmon is taken as the first energy at which ε₁ rises through zero with an ε₂ under 2, or under 5 if that zero is sharp. The strongest peak of energy loss can lie far higher. Over 8 eV ε₁ often grazes zero, so the plasmon can be many eV wide, and another zero could have counted. Its energy hasn't been tested against measurement."], "structure": {"cell": {"a": 6.423, "b": 9.848, "c": 16.134}, "sites": [["Ca", "8i", 0, 0, 0.1974], ["Ca", "16m", 0, 0.1865, 0.3914], ["Ir", "8f", 0.25, 0.25, 0.25], ["Ag", "8g", 0.2063, 0, 0]], "relaxed_in": "r²SCAN", "starting_structure": "a calculated one from the Alexandria database"}, "values": {"unscreened_plasma_energy_of_free_electrons_eV": 3.47, "least_unscreened_plasma_energy_over_polarisations_eV": 2.93, "polarisation_of_plasmon_and_onset": "along a", "lowest_plasmon_eV": 9.2, "interband_onset_eV": null, "reflectance_percent": {"450 nm": 46, "550 nm": 52, "633 nm": 56, "650 nm": 57}, "permittivity_at_633_nm": {"ε1": -5.4, "ε2": 12}, "interband_ε2": {"0.5 eV": 50, "0.75 eV": 34, "1 eV": 28, "1.25 eV": 28, "1.5 eV": 19, "2 eV": 11, "3 eV": 6.1, "5 eV": 5.1}, "plasmonic_quality_−ε1/ε2_at_633_nm": 0.47, "colour_CIELAB": {"L*": 78, "a*": 0, "b*": 7, "C*": 7}, "sunlight_absorbed_by_an_opaque_piece_percent": 42, "daylight_through_a_10_nm_film_percent": 40, "width_of_hyperbolic_range_eV": 0.0, "absorption_of_a_small_sphere_in_water_um2_per_um3": {"400 to 700 nm": 30, "700 to 1350 nm": 6.4}, "mean_interband_ε2_from_800_to_2500_nm": 31}, "ground_state": {"method": "r²SCAN", "program": "dft", "energy_above_hull_meV_per_atom": 35, "magnetic_order": "none"}, "notes_on_the_results": {"notes": ["The free electrons' plasma energy is 3.47 eV (4.1 along a, 3.3 along b and 2.9 along c). The plasmon is given for light polarised along a, where the crystal conducts best. That polarisation's ε₁ first rises through zero at 4.17 eV, but with an ε₂ of 3.0 that is too damped to count as a plasmon. With such a loss a zero counts only if its width is under a fifth of its energy, and this one's width is 1.05 eV. The lowest zero that is sharp, or has little loss, is the plasmon at 9.20 eV.", "For light polarised along a, the ε₂ of the transitions between bands is already over 1 at 0.3 eV, the lowest energy that is looked at, so no onset is given. A clear window, in which it stays under 1 just above the plasmon, is looked for only where the plasmon lies under 5 eV.", "At 633 nm, depending on the polarisation, it reflects 60% along a, 56% along b and 53% along c, a contrast of 6 points by the unrounded values.", "Between 0.5 and 5 eV, a small sphere of it in water absorbs with its most prominent peak at 3.76 eV, where its cross-section for each volume is 71 μm² per μm³ and ε is −2.5 + 3.2i for the polarisation that absorbs most. By 5 eV that cross-section has risen further, to 88. The sphere's plasmon needs ε₁ near −3.5 and a small ε₂.", "From 3.04 eV to 4.17 eV, ε₁ is negative for one polarisation and positive for another, and that is the widest of several such stretches. But to count as hyperbolic it has to be larger in size than ε₂ in both, and no such range is 0.05 eV wide. Within that stretch it comes nearest at 3.40 eV, where ε is −3.6 + 5.3i along a, −0.56 + 5.9i along b and 2.4 + 6.4i along c."]}, "run_times": {"this_property": ["r²SCAN single point with independent-particle optics (10 atoms, 240 k-points, 120-point k-mesh for the optics, 179 bands, k·p interpolation between the k-points): 2.0 min on 4 vCPUs (AMD EPYC)."]}}